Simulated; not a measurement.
{"formula": "Ti3VPd12", "space_group": "P4/mmm", "property": "Bader charges", "method": {"name": "r²SCAN, with Bader's analysis of the density", "program": "our DFT code", "known_error": "In our tests on over 100 crystals, our DFT code's and VASP's mean charges of an element differed by 0.01 e in the median, and by about 0.3 e at most, in perchlorates, where our DFT code's match a calculation with all the electrons."}, "notes": ["Sites are numbered by element in the order of the structure's list, and are given only where an element's atoms differ by 0.05 e or more.", "A Bader charge is not an oxidation state: in a salt it's usually smaller, and in an alloy it also counts how the atoms share the space.", "Our own script averages the atoms' charges, and gives any maximum of the density on a bond between two like atoms of a non-metal or metalloid to those atoms.", "Electrons between the atoms, as in an electride, count as an atom's unless the density has a maximum there.", "The remaining notes are on the crystal's structure and ground state.", "r²SCAN can give a metal moments that are too large, or that the real one lacks, and can choose the wrong order."], "caution": "The crystal's structure or ground state is in some doubt; see the notes after the results.", "structure": {"cell": {"a": 3.892, "c": 15.575}, "sites": [["Ti", "1a", 0, 0, 0], ["Ti", "2g", 0, 0, 0.2524], ["V", "1b", 0, 0, 0.5], ["Pd", "1c", 0.5, 0.5, 0], ["Pd", "1d", 0.5, 0.5, 0.5], ["Pd", "2h", 0.5, 0.5, 0.2489], ["Pd", "4i", 0, 0.5, 0.1244], ["Pd", "4i", 0, 0.5, 0.3733]], "relaxed_in": "r²SCAN", "starting_structure": "a calculated one from the Alexandria database"}, "values": {"mean_charges_e": {"Ti": 1.59, "V": 1.25, "Pd": -0.5}, "charges_of_unlike_sites_e": {"Pd1": -0.52, "Pd2": -0.45, "Pd3": -0.51, "Pd4": -0.52, "Pd5": -0.48}, "mean_basin_volumes_Å3": {"Ti": 9.6, "V": 10.5, "Pd": 16.4}}, "ground_state": {"method": "r²SCAN", "program": "our DFT code", "energy_above_hull_meV_per_atom": 0, "magnetic_order": "ferromagnetic", "kind_of_order_is_decided_in_this_method": false}, "notes_on_the_results": {"notes": ["The remaining notes are on the crystal's structure and ground state.", "The magnetic order is undecided, since the lowest states are too close to rank with confidence."]}, "run_times": {"this_property": ["Our DFT code, r²SCAN single point with Bader charges (16 atoms, 1,152 k-points, spin-polarised): 3.9 min on 16 vCPUs (Intel Xeon)."]}}